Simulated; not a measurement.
{"formula": "MgPtZn4", "space_group": "P6/mmm", "property": "orbital make-up of the electronic states", "method": {"name": "r²SCAN, with Löwdin's projections of the states", "program": "our DFT code", "known_error": "In our tests on 61 crystals, our DFT code and VASP agreed within 0.05 eV on a centre and 1 point on a share nine times in ten, but another choice of orbitals often changes a share by 10 to 60% of itself, and typically moves a centre by 0.1 eV, or by 0.3 for an early metal's d and 0.7 for a metal's p."}, "notes": ["Our DFT code projects the states on free atoms' orbitals, made orthogonal by Löwdin's method, and our own script averages over energy, so counts and shares are approximate.", "A shell's centre is the mean energy of the middle 80% of its filled states, over all its element's atoms, and its marks are the means around their 10% and 90% points. Its count includes its share of the bonds, so a formally empty shell has one too.", "In our tests against measurement (in arXiv:1505.05245 and arXiv:2007.11150), r²SCAN put the d states of Zn and Cd 1.6 to 3.2 eV too high.", "Energies are from the Fermi level, and states are counted down to −12 eV, or −17 for Zn 3d. A shell may have gaps between its marks, so its centre is a mean and needn't be a level. Weight in a distant band can pull a mark far out, and the centre too.", "Densities of states are of both spins, and are converged to about 5%, except beside narrow peaks and in dips. Those at the Fermi level are averaged over about 0.1 eV, so beside a steep edge they take in its tail.", "These states are calculated without spin–orbit coupling, which would split Pt 5d."], "caution": "Some of these results are doubtful; see the notes after them.", "structure": {"cell": {"a": 4.335, "c": 5.398}, "sites": [["Mg", "1a", 0, 0, 0], ["Pt", "1b", 0, 0, 0.5], ["Zn", "4h", "1/3", "2/3", 0.2618]], "relaxed_in": "r²SCAN", "starting_structure": "a calculated one from the Alexandria database"}, "values": {"filled_shells": {"Pt 5d": {"electrons_per_atom": 9.4, "centre_eV": -3.85, "lower_mark_eV": -5.9, "upper_mark_eV": -2.3}, "Zn 3d": {"electrons_per_atom": 10.0, "centre_eV": -8.05, "lower_mark_eV": -8.6, "upper_mark_eV": -7.4}}, "states_at_the_fermi_level_per_eV_per_atom": 0.23, "mean_states_per_eV_per_atom_in_ranges_from_the_fermi_level": {"−1.5 to 0 eV": 0.24, "−0.3 to 0 eV": 0.2, "0 to 0.3 eV": 0.27, "0 to 1.5 eV": 0.23}, "shares_at_the_fermi_level_percent": {"Pt 5d": 10, "Zn 3d": 2, "the rest": 88}, "states_at_the_fermi_level_per_eV_per_atom_of_its_element": {"Pt 5d": 0.14, "Zn 3d": 0.006}}, "ground_state": {"method": "r²SCAN", "program": "our DFT code", "energy_above_hull_meV_per_atom": 71, "magnetic_order": "none"}, "notes_on_the_results": {"notes": ["Within 1.5 eV of the Fermi level the density of states, per eV and atom and averaged over about 0.1 eV, is highest (0.34) at the lower end of that range. Within 1.5 eV of the Fermi level it is lowest (0.18) at +1.15 eV.", "The rest of the states lies in shells that aren't named, such as most elements' outer s, or in no orbital, as between the atoms. At the Fermi level it is so large that the named shells are a poor description. Most metals' empty p shells aren't projected on, so their neighbours' counts and shares take in part of that weight.", "The remaining notes are on the crystal's structure and ground state.", "The crystal's relaxation began in space group C2/m with 6 atoms in the primitive cell, and ended within 0.03 Å of the higher symmetry of space group P6/mmm."]}, "run_times": {"this_property": ["Our DFT code, r²SCAN single point with density of states (6 atoms, 700 k-points, 3,888-point k-mesh for the density of states): 21 s on 16 vCPUs (Intel Xeon)."]}}